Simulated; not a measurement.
{"formula": "BiCdSe2Br", "space_group": "Pnma", "property": "refractive index and optical absorption", "method": {"name": "r²SCAN with spin–orbit coupling, by independent particles, with the shift that would give HSE06's gap without the coupling, and without excitons, local fields or phonons", "program": "dft", "known_error": "In our tests it missed 15 measured gaps of compounds of Tl, Pb or Bi by 0.4 eV on average, mostly too low, and eight refractive indices were 4% too high."}, "notes": ["Each transition is smeared by 0.1 eV, which limits how well an onset is placed.", "The remaining notes are on the crystal's structure and ground state.", "Without spin–orbit coupling, the gap in r²SCAN+rVV10 of a compound of Pb, Bi or Po can be far wider than the real one, as it is in PbTe and Bi₂Te₃.", "With spin–orbit coupling a gap in r²SCAN+rVV10 is usually too narrow, so it needn't be nearer the real one than the gap without."], "caution": "Some of these results are doubtful; see the notes after them.", "structure": {"cell": {"a": 10.003, "b": 4.123, "c": 13.123}, "sites": [["Bi", "4c", 0.1926, 0.25, 0.0279], ["Cd", "4c", 0.4945, 0.25, 0.7634], ["Se", "4c", 0.2511, 0.25, 0.6703], ["Se", "4c", 0.4446, 0.25, 0.3862], ["Br", "4c", 0.0743, 0.25, 0.3961]], "relaxed_in": "r²SCAN+rVV10", "starting_structure": "a measured one from the Crystallography Open Database"}, "values": {"refractive_index_at_long_wavelengths": 3.12, "electronic_permittivity": 9.74, "refractive_index_at_589_nm": 4.22, "refractive_index_at_589_nm_by_polarisation": {"along a": 3.66, "along b": 4.92, "along c": 3.99}, "birefringence_at_long_wavelengths": 0.344, "birefringence_at_589_nm": 1.252, "abbe_number": null, "onset_of_direct_absorption_at_1_per_μm_eV": 1.86, "onset_above_band_gap_eV": 0.16, "onset_of_direct_absorption_at_10_per_μm_eV": 2.14, "direct_absorption_at_589_nm_per_μm": 7.6, "efficiency_of_an_ideal_solar_cell_0.5_μm_thick_by_direct_absorption_percent": 24.3}, "ground_state": {"method": "r²SCAN+rVV10", "program": "dft", "energy_above_hull_meV_per_atom": 0, "magnetic_order": "none"}, "notes_on_the_results": {"notes": ["Every transition is moved up by 0.34 eV, which without the coupling would make the least direct gap 2.20 eV, as in HSE06. The coupling narrows r²SCAN's least direct gap by 0.50 eV, to 1.36 eV, which the shift makes 1.70 eV. It narrows r²SCAN's band gap by 0.49 eV, and the same change turns the 2.20 eV in HSE06 into 1.70 eV.", "The absorption at 589 nm is rough: near that height above the edge, a sum on this k-mesh without the coupling is up to 70% off the converged absorption. The absorption that is given below without the coupling is the converged one.", "The polarisations' onsets lie close together: their spread, from where one reaches 1 per μm to where all do, is 0.01 eV.", "Up to 9 eV, the mean ε₂, smoothed by 0.1 eV, has peaks of 12 at 2.8 eV and 12 at 4.3 eV.", "Light of 589 nm lies above the direct gap, so the index there is the real part of a complex one, which we haven't tested and which can change fast with the wavelength. The mean index rises by 0.0904 from 656 to 486 nm, for an Abbe number of 35.7, which doesn't count, since the crystal absorbs at or near those wavelengths.", "Sunlight (AM1.5G) offers 22.4 mA/cm² above the band gap of 1.70 eV, of which a film 500 nm thick on a mirror, with no reflection at its front, absorbs 18.9. With only the radiative loss of a perfect absorber with that gap, a film's efficiency would be 24.3%.", "Without the coupling, by the same functional and shift, absorption would reach 1 per μm at 2.42 eV, which is 0.22 eV above its band gap of 2.20 eV; the spread between polarisations would be 0.13 eV; the index at 589 nm would be 3.50; a film's efficiency would be 13.7%.", "The remaining notes are on the crystal's structure and ground state.", "The ground state's band edges weren't searched for again with spin–orbit coupling, so its gap with that may be too wide."]}, "run_times": {"this_property": ["r²SCAN single point, 2 runs (20 atoms): 16 s (20 k-points) and 32 s (72 k-points) on 4 vCPUs (AMD EPYC).", "r²SCAN single point with band energies, 2 runs (20 atoms, 20 k-points): 11 s (bands at 17 k-points) and 19 s (bands at 57 k-points) on 16 vCPUs (AMD EPYC).", "HSE06 single point with band energies (20 atoms, 24 k-points, bands at 8 k-points): 35 s on 32 vCPUs (AMD EPYC).", "r²SCAN+SOC single point with band energies (20 atoms, 20 k-points, with a search for the band edges over many further k-points): 30 s on 16 vCPUs (AMD EPYC).", "r²SCAN+SOC single point with independent-particle optics (20 atoms, 24 k-points, 648-point k-mesh for the optics, 490 bands): 15 min on 16 vCPUs (AMD EPYC).", "r²SCAN single point with independent-particle optics (20 atoms, 24 k-points, 648-point k-mesh for the optics, 245 bands): 1.7 min on 16 vCPUs (AMD EPYC).", "r²SCAN single point with independent-particle optics (20 atoms, 40 k-points, 20-point k-mesh for the optics, 245 bands, k·p interpolation between the k-points): 2.7 min on 4 vCPUs (AMD EPYC).", "Together these used 5.3 vCPU-hours."]}}